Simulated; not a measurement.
{"formula": "La3RhAl3Si2", "space_group": "P-62m", "property": "Bader charges", "method": {"name": "r²SCAN, with Bader's analysis of the density", "program": "our DFT code", "known_error": "In our tests on over 100 crystals, our DFT code's and VASP's mean charges of an element differed by 0.01 e in the median, and by about 0.3 e at most, in perchlorates, where our DFT code's match a calculation with all the electrons."}, "notes": ["A Bader charge is not an oxidation state: in a salt it's usually smaller, and in an alloy it also counts how the atoms share the space.", "Our own script averages the atoms' charges, and gives any maximum of the density on a bond between two like atoms of a non-metal or metalloid to those atoms.", "Electrons between the atoms, as in an electride, count as an atom's unless the density has a maximum there."], "values": {"mean_charges_e": {"La": 1.35, "Rh": -2.54, "Al": 0.7, "Si": -1.8}, "mean_basin_volumes_Å3": {"La": 22.2, "Rh": 29.5, "Al": 15.1, "Si": 28.9}}, "structure": {"cell": {"a": 7.217, "c": 4.415}, "sites": [["La", "3f", 0.412, 0, 0], ["Rh", "1a", 0, 0, 0], ["Al", "3g", 0.7772, 0, 0.5], ["Si", "2d", "1/3", "2/3", 0.5]], "relaxed_in": "r²SCAN", "starting_structure": "a calculated one from the Alexandria database"}, "ground_state": {"method": "r²SCAN", "program": "our DFT code", "energy_above_hull_meV_per_atom": 51, "magnetic_order": "none"}, "run_times": {"this_property": ["Our DFT code, r²SCAN single point with Bader charges (9 atoms, 539 k-points): 31 s on 4 vCPUs (Intel Xeon)."]}}